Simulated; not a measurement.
{"formula": "Cs2LiMnCl6", "space_group": "C2/m", "property": "effective masses", "method": {"name": "r²SCAN+U+rVV10 without spin–orbit coupling or phonons, as the bare bands' conductivity masses, averaged over each edge's carriers at 300 K", "program": "The DFT code and BoltzTraP2 26.3.1"}, "notes": ["A carrier's mass is the harmonic mean over directions.", "The distance to the next band is the least at one k-point, among the states within 0.1 eV of the edge.", "A density-of-states mass is that of one band with both spins which would hold as many carriers.", "The moments are held in their order, which a real crystal may have lost at 300 K. Another order, even of nearly the same energy, can halve or double a heavy mass.", "These masses can depend strongly on the U, and with the same U two codes differed by a quarter in one of our tests. Real carriers in such a crystal may hop as small polarons, which are left out.", "Coordinates of k are in the reciprocal axes of the conventional cell.", "The remaining notes are on the crystal's structure and ground state.", "In our tests on five chlorides and bromides, the gap in r²SCAN with a U was up to 1.5 eV too narrow.", "r²SCAN+U+rVV10 can choose the wrong magnetic order, or give one to a crystal that really has none."], "caution": "Some of these results are doubtful; see the notes after them.", "values": {"electron_mass_mₑ": 4.0, "electron_masses_by_direction_mₑ": {"along b": 1.5, "at 3° from a": 17, "at 3° from the normal to the ab plane": 24}, "electron_density_of_states_mass_mₑ": 4.5, "effective_density_of_conduction_states_at_300_K_per_cm3": 2.4e+20, "conduction_bottom_at": "near k = (0.02, 0.5, 0.5)", "distance_to_the_next_conduction_band_of_its_spin_eV": "over 5", "distance_to_the_conduction_bottom_of_the_other_spin_eV": 2.63, "hole_mass_mₑ": 3.4, "hole_masses_by_direction_mₑ": {"along a": 1.4, "along b": 8.4, "along c": 40}, "hole_density_of_states_mass_mₑ": 3.8, "effective_density_of_valence_states_at_300_K_per_cm3": 1.8e+20, "valence_top_at": "Γ", "distance_to_the_next_valence_band_of_its_spin_eV": 0.65, "distance_to_the_valence_top_of_the_other_spin_eV": 0.66}, "structure": {"cell": {"a": 12.533, "b": 7.021, "c": 6.028, "beta": 90.69}, "sites": [["Cs", "4i", 0.3278, 0, 0.753], ["Li", "2a", 0, 0, 0], ["Mn", "2c", 0, 0, 0.5], ["Cl", "4i", 0.1634, 0, 0.2457], ["Cl", "8j", 0.075, 0.2341, 0.726]], "relaxed_in": "r²SCAN+U+rVV10 (U = 1.7 eV on Mn)", "starting_structure": "a guess, made by putting other elements into another crystal's structure, and relaxing or resizing it with learned potentials"}, "ground_state": {"method": "r²SCAN+U+rVV10", "program": "dft", "energy_above_hull_meV_per_atom": 0, "magnetic_order": "ferromagnetic", "kind_of_order_is_decided_in_this_method": false}, "notes_on_the_results": {"notes": ["Electrons, whose edge lies at a point near k = (0.02, 0.5, 0.5): 1.52 mₑ along b, 17.0 at 3° from a and 23.6 at 3° from the normal to the ab plane, with a harmonic mean of 3.95. Their density-of-states mass, that of one band with both spins which would hold as many carriers as all their valleys do, is 4.48 mₑ. At the edge's own wavevector, the next band of its spin lies 6.66 eV higher. Among the states within 0.1 eV of the edge, that vertical distance falls to about 5.79 eV. The other spin's edge lies about 2.63 eV higher.", "The gap of these bands, 0.53 eV, is well under HSE06's, 1.62, but HSE06 can overstate the gaps of such compounds, so either may be the nearer.", "The real crystal may be a metal, without these band edges.", "The remaining notes are on the crystal's structure and ground state.", "The magnetic order is undecided, since the lowest states are too close to rank with confidence."], "on_the_method": {"known_error": "We have no test on magnets or on bands as narrow as its electrons' and holes', whose masses depend strongly on the functional and the U, and whose real carriers often hop as small polarons."}}, "run_times": {"this_property": ["r²SCAN+U+rVV10 single point with band energies, 6 runs (10 atoms, 162 k-points, spin-polarised): from 11 s (bands at 60 k-points) to 41 s (bands at 320 k-points) on 16 vCPUs, summing to 2.5 min.", "BoltzTraP2, band interpolation and Boltzmann transport (10 atoms, 2 bands, 569 irreducible k-points): 6 s on 4 vCPUs (AMD EPYC).", "Together these used 40 vCPU-minutes."]}}